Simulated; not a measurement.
{"step": "MoBr2* → MoBr* + Br*", "face": "Mo(111)", "about": "Part of a network of reactions for the thermal atomic layer deposition of Mo on itself. The slab was cut from the crystal at rev-vdW-DF2's lattice (a = 3.149 Å), and is 9.7 Å thick, with its lowest 50% of atoms held. In rev-vdW-DF2 its surface energy is 8% above that of the lowest face that was tried, (110). In rev-vdW-DF2's tests of this slab with Cl, CO and an adatom, a finer k-mesh than the energies' moved an energy of adsorption by up to 0.03 eV (1.5%), a wider cell (where the site was the same) by 0.010 eV (0.6%), and more held layers by 0.06 eV (3.7%), where the percentages are of those energies' mean size.", "method": "Plane-wave PAW DFT in our DFT code. rev-vdW-DF2 made the structures and vibrations, from starts that learned potentials proposed, and r²SCAN+rVV10, optB88-vdW and RPBE are single points on those structures. optB88-vdW is close kin to rev-vdW-DF2, so their agreement shows little, and RPBE has no dispersion, so it binds large fragments too weakly. A star marks what is adsorbed. Each fragment is alone in its cell on a clean face, where a film that grows is crowded and rough. Energies are electronic, with no zero-point energy unless they say so. The slab is Mo84, with its lowest 42 atoms held, in a cell of 1.20 nm² by 25 Å, with a dipole correction. Its k-mesh is 2×2 shifted for structures and 3×3 shifted for energies, which are extrapolated from a Gaussian smearing of 0.2 eV. Each energy had a search for lower electronic states. rev-vdW-DF2's also tested for a magnet, and the other methods have spin only where it found one. Wavenumbers are with the slab held still, so by the reduced mass the stretch of a bond to one of its atoms is too low, by up to about half where that atom is much the lighter. Reactants and products are each at their lowest found, and apart, from runs that aren't among those timed here. Atoms count as bonded within 1.22 times the sum of their covalent radii plus 0.1 Å, and hollows of different stacking aren't told apart.", "search": "The learned potential PET-MAD began 18 scans and 40 guesses with the bonds half made, and refined the lowest, which it also tried at 24 other places. Another learned potential climbed from 32 copies of the lowest tops. DFT tried 4 of the lowest paths, and a lower one may exist. Moves between sites and conformers are taken to be faster than the step. One calculator jumped between all these structures, which is the likely cause of any warning on its trajectory's energy.", "known_errors": ["Against 15 barriers of small molecules on Ru, Rh, Ir and NiAl, derived from measurements (three are those of functionals that match molecular beams, one of them RPBE), the mean absolute error was 0.41 eV (46% of the mean size) in rev-vdW-DF2, 0.50 (55%) in r²SCAN+rVV10, 0.35 (39%) in optB88-vdW and 0.16 (18%) in RPBE. On average rev-vdW-DF2 put the 7 from the gas 0.56 eV (77%) too low, the 5 splittings on the surface 0.29 eV (31%) too low and the 3 recombinations 0.28 eV (22%) too high. In rev-vdW-DF2, 29 differences between them of over 0.2 eV (0.87 on average) were 58% off, and 86% had the right sign. So rev-vdW-DF2 missed our pass mark (0.2 eV and 25%, with differences under 50% off and 85% right in sign). RPBE met it. Trends between faces are barely tested. No measured case had a halogen, a precursor or a large ligand, or was on Mo or a silicide.", "In all 26 whole reactions that were checked against tabulated enthalpies (of metal halides, carbonyls and RuO₄), all four methods put the way from the gaseous precursor to the film too far uphill, by a mean 1.6 to 1.9 eV a molecule (47% to 57% of the mean size). Their spread doesn't show this error, and how it's shared among the steps is unknown.", "A random 162 steps were searched again on PET-MAD alone, about three times as hard and from another seed. In rev-vdW-DF2 its top was over 0.1 eV lower (about 14% of a typical barrier) in 24, and that much higher in 11. Only 10 of the lower ones were converged saddles that lead to the products, and those were at most 0.5 eV lower.", "As a test of the program alone, VASP made r²SCAN+rVV10 single points on the same structures for 1099 steps of smaller fragments without spin. Its barriers differed from our DFT code's by a mean 0.004 eV (0.6% of their mean size), and by at most 0.03."], "outcome": "The top is a saddle that was converged on DFT's forces, with a negative curvature along its mode. DFT relaxations from its two sides gave the structures before and after it. Those could stop at 0.05 eV/Å, so either may be a shelf and no true minimum. The saddle's mode hardly changes the reacting Mo–Br distance, so it's mainly another motion, such as a turn, a slide or an approach to the slab.", "top_above_the_reactants_eV": {"rev-vdW-DF2": 0.21, "r²SCAN+rVV10": 0.18, "optB88-vdW": 0.23, "RPBE": 0.39, "range": "0.21 eV, 83% of their mean size (0.05 eV without RPBE)"}, "reaction_energy_eV": {"rev-vdW-DF2": -0.14, "r²SCAN+rVV10": -0.19, "optB88-vdW": -0.14, "RPBE": -0.09, "range": "0.10 eV, 71% of their mean size (0.05 eV without RPBE)", "signs": "agree"}, "rates": {"about": "By transition-state theory, at kT/h over the highest in free energy of the top and the two sides, with no tunnelling, diffusion or count of equivalent paths. Where two fragments meet, a constant is per site, and is to be multiplied by both coverages. The adsorbate's atoms vibrate harmonically on a rigid slab, with imaginary modes and those under 50 cm⁻¹ raised to that, which understates the entropy of what is loosely bound.", "°C": [200, 300, 400], "forward": {"rev-vdW-DF2_zero_point_change_to_the_top_eV": -0.01, "rev-vdW-DF2_prefactor_over_the_top_at_300_°C_per_s": "3.5e+12", "log10_rate_constant_per_s": {"rev-vdW-DF2": [10.4, 10.8, 11.1], "r²SCAN+rVV10": [10.7, 11.1, 11.3], "optB88-vdW": [10.2, 10.6, 10.9], "RPBE": [8.5, 9.2, 9.7], "range": [2.2, 1.9, 1.6], "range_without_RPBE": [0.5, 0.5, 0.4]}}, "backward": {"rev-vdW-DF2_zero_point_change_to_the_top_eV": -0.01, "rev-vdW-DF2_prefactor_over_the_top_at_300_°C_per_s": "1.6e+12", "log10_rate_constant_per_s": {"rev-vdW-DF2": [8.5, 9.2, 9.6], "r²SCAN+rVV10": [8.3, 9.0, 9.5], "optB88-vdW": [8.2, 8.9, 9.4], "RPBE": [7.2, 8.0, 8.7], "range": [1.3, 1.2, 0.9], "range_without_RPBE": [0.3, 0.3, 0.2]}}}, "in_rev-vdW-DF2": {"apart": {"MoBr2*": "Mo to 7 Mo; Br to 1 Mo (×2)", "MoBr*": "Mo to 7 Mo; Br to 1 Mo", "Br*": "Br to 3 Mo"}, "along_the_path": {"before": {"eV_against_the_top_on_the_structures_mesh": -0.07, "parting_Mo1–Br2_Å": 2.77, "bonded": "Mo to 7 Mo; Br to 2 Mo (×2)"}, "top": {"eV_against_the_top_on_the_structures_mesh": 0.0, "parting_Mo1–Br2_Å": 3.17, "bonded": "Mo to 7 Mo; Br to 3 Mo; Br to 2 Mo"}, "after": {"eV_against_the_top_on_the_structures_mesh": -0.15, "parting_Mo1–Br2_Å": 3.53, "bonded": "Mo to 7 Mo; Br to 3 Mo; Br to 1 Mo"}}, "at_the_top": {"bonds_to_the_slab_Å": {"Mo1–Mo(s)": [2.41, 2.65, 2.7, 2.8, 2.99, 3.01, 3.02], "Br2–Mo(s)": [2.67, 2.83, 2.98], "Br3–Mo(s)": [2.67, 3.11]}, "own_bonds_Å": {"Mo1–Br2": 3.17, "Mo1–Br3": 2.69}, "bader_charge_e": -0.98, "bader_charges_e": {"Mo1": 0.12, "Br2": -0.55, "Br3": -0.55}, "work_function_eV": {"clean": 4.27, "with_it": 4.39}, "d_band_centre_of_the_bonded_atoms_when_clean_eV": -0.16, "largest_move_of_a_slab_atom_Å": 0.13, "wavenumbers_cm-1": "37i 24 58 71 113 122 142 169 220", "structure_Å": "Mo1 0.00 0.00 0.85; Br2 -2.72 1.27 1.88; Br3 -0.22 -2.28 2.25; Mo(s) -0.04 -0.01 -1.56; Mo(s) -2.57 0.47 -0.67; Mo(s) 1.65 1.97 -0.68; Mo(s) 0.81 -2.46 -0.67; Mo(s) -1.78 -2.03 0.09; Mo(s) -0.86 2.45 0.11; Mo(s) 2.50 -0.46 0.07; Mo(s) -5.07 1.02 0.06"}}, "run_times": ["a search for a fragment's poses with the learned potential PET-MAD (87 atoms): 741 s on 16 vCPUs (Intel Xeon).", "a search for a step's saddles with the learned potential PET-MAD (87 atoms): 917 s on 16 vCPUs (Intel Xeon).", "rev-vdW-DF2 search for a saddle and its ends in our DFT code, with the learned potential PET-MAD choosing the steps, 2 runs (87 atoms): 1,459 to 1,460 s each on 16 vCPUs (AMD EPYC, Intel Xeon).", "rev-vdW-DF2 relaxation of a slab in our DFT code (84 atoms): 71 s on 16 vCPUs (Intel Xeon).", "rev-vdW-DF2 single point on a slab in our DFT code, with a search for lower electronic states, 3 runs (84 to 87 atoms): 55 to 929 s each on 16 vCPUs (AMD EPYC, Intel Xeon).", "r²SCAN+rVV10 single point on a slab in our DFT code, with a search for lower electronic states, 2 runs (84 to 87 atoms): 183 to 610 s each on 16 vCPUs (AMD EPYC, Intel Xeon).", "optB88-vdW single point on a slab in our DFT code, with a search for lower electronic states, 2 runs (84 to 87 atoms): 81 to 179 s each on 16 vCPUs (Intel Xeon).", "RPBE single point on a slab in our DFT code, with a search for lower electronic states, 2 runs (84 to 87 atoms): 66 to 168 s each on 16 vCPUs (AMD EPYC, Intel Xeon).", "searches for saddles and their ends with a learned potential, and not DFT (87 atoms): 21 s on one shared H100.", "rev-vdW-DF2 force constants of an adsorbate by finite differences in our DFT code (87 atoms): 360 s on 16 vCPUs (AMD EPYC)."]}